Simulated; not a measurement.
{"formula": "MgRuZn2", "space_group": "P4/mmm", "property": "electric field gradients and quadrupole couplings", "method": {"name": "r²SCAN", "program": "dft", "known_error": "In our tests on 74 crystals, none a known magnet or with a U, 83 quadrupole couplings lay typically 10% from the measured ones, but small ones can be far off, and in four salts with nearly degenerate d orbitals Fe's Mössbauer splittings were mostly 1.6 to 3 times too large."}, "notes": ["The gradients are for atoms at rest. Vzz is the tensor's principal value of largest size. A coupling is the size of eQVzz/h, for the isotope's tabulated quadrupole moment Q (Stone, IAEA, INDC(NDS)-0833, 2021).", "The gradients are those of the magnetic state, whose order, uneven filling of the orbitals or slight distortion can give a site a gradient or an asymmetry that the structure's symmetry forbids. Where it makes a site's atoms differ, the largest is given. An NQR line leaves out the hyperfine field of that order, which would split it.", "The remaining notes are on the crystal's structure and ground state.", "r²SCAN can give a metal moments that are too large, or that the real one lacks, and can choose the wrong order."], "caution": "Some of these results are doubtful; see the notes after them.", "structure": {"cell": {"a": 3.952, "c": 3.669}, "sites": [["Mg", "1a", 0, 0, 0], ["Ru", "1c", 0.5, 0.5, 0], ["Zn", "2e", 0, 0.5, 0.5]], "relaxed_in": "r²SCAN", "starting_structure": "a calculated one from the Alexandria database"}, "values": {"sites": {"Mg": {"Vzz_1e21_V_per_m2": 1.77, "asymmetry": 0.0, "isotope": "25Mg", "quadrupole_coupling_size_MHz": 8.54, "highest_NQR_line_MHz": 2.56}, "Ru": {"Vzz_1e21_V_per_m2": 3.52, "asymmetry": 0.0, "isotope": "101Ru", "quadrupole_coupling_size_MHz": 39.1, "highest_NQR_line_MHz": 11.7}, "Zn": {"Vzz_1e21_V_per_m2": 5.96, "asymmetry": 0.11, "Vzz_axis": "at right angles to c", "isotope": "67Zn", "quadrupole_coupling_size_MHz": 17.6, "highest_NQR_line_MHz": 5.26}}}, "ground_state": {"method": "r²SCAN", "program": "dft", "energy_above_hull_meV_per_atom": 82, "magnetic_order": "ferromagnetic", "kind_of_order_is_decided_in_this_method": false}, "notes_on_the_results": {"notes": ["Among the atoms of Zn, Vzz lies along 2 different directions.", "At Mg and Ru, a coarser mesh of k-points may change the gradient by up to a quarter, or by 0.04 × 10²¹ V/m² where it is small.", "The remaining notes are on the crystal's structure and ground state.", "The magnetic order is undecided, since the lowest states are too close to rank with confidence.", "The ground state leaves out spin–orbit coupling, which is strong on Ru, and can change or remove the moments, and with them the order and any gap."]}, "run_times": {"this_property": ["r²SCAN single point with electric field gradients, 2 runs (4 atoms, spin-polarised): 30 s (6,750 k-points) and 66 s (16,800 k-points) on 16 vCPUs (AMD EPYC)."]}}